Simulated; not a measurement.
{"formula": "Nb2CuZn", "space_group": "P4/mmm", "property": "optical response and colour of a metal", "method": {"name": "r²SCAN", "program": "dft", "known_error": "In our tests on 21 metals, its reflectance near 633 nm missed the measured one by 4 percentage points in the median, but by 19 to 28 in copper, TiN and AuAl₂, and in an earlier test by 38 in VN."}, "notes": ["The spectrum is that of independent particles, without local fields or spin–orbit coupling. The free electrons' damping isn't calculated, but taken as 0.1 eV. The transitions between bands are smeared by 0.1 eV, and their lifetimes, which would smooth peaks and dips, are left out.", "A reflectance is a flat surface's at normal incidence, and the colour is that of its mirror reflection in daylight. They and ε are means over polarisations. The film is free-standing and has that mean ε, and the sunlight is AM1.5G. The sphere is far smaller than the wavelength, and a value for a range is a mean over photon energy. The dip is the lowest clear local minimum from 390 to 750 nm, and its place is only rough.", "r²SCAN puts the filled d bands of Cu too high, so any transitions from them begin too low, in a true metal by some tenths of an eV.", "The lowest plasmon is taken as the first energy at which ε₁ rises through zero with an ε₂ under 2, or under 5 if that zero is sharp. The strongest peak of energy loss can lie far higher. Over 8 eV ε₁ often grazes zero, so the plasmon can be many eV wide, and another zero could have counted. Its energy hasn't been tested against measurement."], "values": {"unscreened_plasma_energy_of_free_electrons_eV": 5.66, "least_unscreened_plasma_energy_over_polarisations_eV": 4.37, "polarisation_of_plasmon_and_onset": "across c", "lowest_plasmon_eV": 16.07, "interband_onset_eV": null, "reflectance_percent": {"450 nm": 56, "550 nm": 49, "633 nm": 50, "650 nm": 50}, "permittivity_at_633_nm": {"ε1": 2.2, "ε2": 18}, "dip_in_reflectance": {"wavelength_nm": 550, "reflectance_percent": 49}, "interband_ε2": {"0.5 eV": 74, "0.75 eV": 40, "1 eV": 23, "1.25 eV": 17, "1.5 eV": 15, "2 eV": 18, "3 eV": 19, "5 eV": 6.5}, "colour_CIELAB": {"L*": 76, "a*": 2, "b*": -5, "C*": 6}, "sunlight_absorbed_by_an_opaque_piece_percent": 38, "daylight_through_a_10_nm_film_percent": 23, "width_of_hyperbolic_range_eV": 0.0, "absorption_of_a_small_sphere_in_water_um2_per_um3": {"400 to 700 nm": 12, "700 to 1350 nm": 6.2}, "mean_interband_ε2_from_800_to_2500_nm": 29}, "structure": {"cell": {"a": 3.971, "c": 3.894}, "sites": [["Nb", "2e", 0, 0.5, 0.5], ["Cu", "1a", 0, 0, 0], ["Zn", "1c", 0.5, 0.5, 0]], "relaxed_in": "r²SCAN", "starting_structure": "a calculated one from the Alexandria database"}, "ground_state": {"method": "r²SCAN", "program": "dft", "energy_above_hull_meV_per_atom": 94, "magnetic_order": "none"}, "notes_on_the_results": {"notes": ["The free electrons' plasma energy is 5.66 eV (6.2 across c and 4.4 along c). The plasmon is given for light polarised across c, where the crystal conducts best. That polarisation's ε₁ first rises through zero at 1.84 eV, but with an ε₂ of 18 that is too damped to count as a plasmon. The lowest zero that is sharp, or has little loss, is the plasmon at 16.07 eV.", "Up to 8 eV, the mean ε₂ of the transitions between bands has local peaks of 24 at 2.6 eV and 8.8 at 7.2 eV. For light polarised across c, the ε₂ of the transitions between bands is already over 1 at 0.3 eV, the lowest energy that is looked at, so no onset is given. A clear window, in which it stays under 1 just above the plasmon, is looked for only where the plasmon lies under 5 eV.", "At 633 nm, depending on the polarisation, it reflects 52% across c and 46% along c, a contrast of 6 points.", "The absorption of a small sphere of it in water has no strong, clear peak between 0.5 and 5 eV, but rises to 76 μm² per μm³ by 5 eV. The sphere's plasmon needs ε₁ near −3.5 and a small ε₂.", "From 6.08 eV to 7.28 eV, ε₁ is negative for one polarisation and positive for another, and that is the widest of several such stretches. But to count as hyperbolic it has to be larger in size than ε₂ in both, and no such range is 0.05 eV wide. Within that stretch it comes nearest at 6.68 eV, where ε is −1.5 + 7.9i across c and 1.9 + 4.9i along c."]}, "run_times": {"this_property": ["r²SCAN single point with independent-particle optics (4 atoms, 972 k-points, 60 bands, k·p interpolation between the k-points): 42 s on 4 vCPUs (Intel Xeon)."]}}